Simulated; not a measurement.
{"material": "amorphous SiO₂/largely crystalline HfO₂ with an oxide layer of 75% Pa and 25% Nb", "family": "dipole layers between amorphous silica and largely crystalline hafnia", "design": {"dopant": "Nb", "codopant": "Pa", "share": 75}, "added_cations_1e14_per_cm2": {"Nb": 1.81, "Pa": 5.44}, "method": "Learned potentials made this structure. NEP89 quenched the two films, and PET-MAD relaxed them, and then, with every mass set to 25 u, melted the middle of the stack at 5000 K, held it at 3200 K for 4.5 ps, cooled it to 1400 K in 9 ps and then to 100 K, and relaxed it. r²SCAN at 500 eV (PAW, Γ point, dipole correction) then relaxed it for up to 12 steps, towards 0.12 eV/Å. Atoms tagged 0 stayed where the potentials put them, and those tagged 2 moved as one body. The undoped stacks' and crystalline oxides' values were calculated beforehand in the DFT code, with the same PAW files. A threshold shift is the vacuum step of a blank, which is the same stack with a layer of HfO₂, less this stack's.", "check_against_measurements": "This method missed its check: for six elements, differences between mean shifts were 0.32 V off, where 0.25 was allowed and predicting no change gives 0.44. That supports a large change's direction, and not its size. The other quantities are unchecked. No measured shift was compared for Nb. No measured shift was compared for Pa.", "limits": "There is no silicon channel, gate metal or fixed charge, and the layer was put at the interface by hand. The potentials have no explicit long-range electrostatics. PET-MAD's energies favour large dipoles more than r²SCAN's do, so it probably exaggerates differences between layers. The slab's free faces can set its gap. The melt's height is fixed by an assumed volume for each oxide, which the added thickness mostly repeats.", "note": "This is one small glass. Its step scatters from glass to glass by 0.6 to 1.2 V, depending on the layer, so only the mean of many is a prediction. A state's shares are as the DFT code divides it among the atoms, and another division would give other shares.", "zero_of_the_shifts": "The blank only adds HfO₂ to HfO₂, which should shift nothing, yet its vacuum step lies 0.26 ± 0.05 V from that of the stack with no layer, for an unknown cause. So the zero of these shifts is unsure by about that much, and those from the blank were mostly more negative than the measured ones. This layer's mean shift is negative from the blank and positive from the stack with no layer, so the calculation doesn't show which way it moves a threshold.", "threshold_shift_of_all_cells_V": {"mean": -0.155, "standard_error": 0.06, "cells": 128, "mean_from_the_stack_with_no_layer": 0.11}, "r2SCAN": {"vacuum_step_hafnia_less_silica_eV": -1.603, "slab_gap_eV": 2.873, "highest_filled_state_shares": {"Si": 0.0, "O": 0.89, "Hf": 0.02, "Nb": 0.0, "Pa": 0.08}, "lowest_empty_state_shares": {"Si": 0.0, "O": 0.1, "Hf": 0.01, "Nb": 0.01, "Pa": 0.88}, "threshold_shift_V": -0.489, "largest_force_left_eV_per_angstrom": 0.1, "dopants": {"Nb": {"effective_coordination_number": 5.3, "oxygen_bond_angstrom": 1.964, "share_of_its_oxygens_on_Si": 0.5, "share_of_its_oxygens_on_Hf": 0.0}, "Pa": {"effective_coordination_number": 5.61, "oxygen_bond_angstrom": 2.198, "share_of_its_oxygens_on_Si": 0.21, "share_of_its_oxygens_on_Hf": 0.55}}, "Si_O_Si_bridges": 42, "oxygens_on_one_Si": 12, "O_O_bonds": 0}, "structure_from_the_learned_potentials": {"cell_angstrom": [10.5, 10.5, 30.0], "elements": "Si O Si Si Si O O O O Si O O Si O O O O O Si O O Si O O Si Si O Si O Si O O O O Si O O Si O Si O O O Si Si O Si Si Si O Si O O O Si O O O O O O O O Si O O O O O Si O O O Hf Hf Hf Hf Hf Hf O Hf O Hf O O O O O Hf Hf O O O O Hf O O O Hf O O O O O Hf O O O O Hf Hf Hf Hf O O O O O O O O Hf O Hf O O O Hf O O O O Hf O O O O Hf O Hf O O Hf O O Nb O O Pa O O O O Pa O O O Pa O Pa Pa Nb O O O O O O O Pa O O", "tags": "1111011000111011111000110010011000100100011110010011110001100100001101111212212111112121222112222111121212112122121122111121122111221122222212221111111111111111111111111111", "positions_angstrom": [[8.728, 8.576, 12.098], [10.089, 1.132, 12.32], [5.29, 9.744, 13.466], [2.27, 7.166, 9.69], [8.864, 7.868, 6.529], [7.604, 2.117, 12.114], [1.299, 5.95, 10.202], [5.533, 2.681, 6.866], [7.373, 4.471, 6.226], [2.384, 2.802, 9.082], [9.355, 9.312, 15.014], [9.446, 4.501, 10.469], [4.858, 4.806, 12.107], [10.433, 10.126, 8.757], [4.32, 9.984, 10.429], [8.787, 1.16, 9.994], [8.531, 8.017, 10.595], [3.204, 1.714, 9.91], [7.479, 7.493, 9.484], [9.747, 3.645, 5.578], [7.304, 3.575, 8.671], [9.928, 2.061, 5.958], [6.05, 5.673, 12.788], [7.51, 3.859, 14.382], [4.35, 5.27, 8.986], [6.373, 3.944, 7.377], [3.075, 7.933, 10.931], [0.784, 9.171, 7.745], [3.167, 4.187, 8.867], [1.868, 5.05, 13.312], [0.965, 4.268, 12.209], [6.188, 0.344, 5.848], [8.029, 0.079, 7.693], [1.421, 7.861, 8.431], [0.573, 4.536, 10.67], [2.064, 2.247, 7.619], [4.922, 0.519, 8.2], [6.001, 1.964, 11.999], [10.311, 8.581, 6.608], [8.949, 4.845, 6.359], [3.718, 6.763, 9.066], [5.224, 3.949, 20.879], [6.353, 9.477, 14.664], [8.448, 4.651, 9.198], [4.562, 0.867, 9.718], [1.906, 10.106, 7.062], [2.13, 1.106, 6.485], [8.665, 0.996, 11.609], [5.07, 1.144, 6.7], [5.334, 5.141, 7.718], [4.668, 8.486, 10.841], [5.31, 8.564, 12.338], [5.742, 1.69, 10.422], [7.484, 5.889, 9.557], [7.746, 10.481, 6.087], [3.649, 1.097, 5.902], [9.071, 6.394, 5.854], [4.94, 5.018, 10.496], [5.171, 3.258, 12.465], [9.815, 1.931, 7.587], [0.899, 1.515, 5.487], [1.792, 4.326, 14.784], [9.45, 4.824, 7.916], [9.256, 0.728, 8.526], [8.181, 7.773, 8.014], [7.981, 8.925, 5.648], [3.406, 5.156, 12.76], [8.017, 10.045, 12.058], [8.751, 1.072, 5.37], [8.042, 2.752, 15.436], [5.951, 7.982, 9.877], [1.042, 3.232, 9.838], [3.507, 6.811, 19.286], [6.951, 9.275, 24.201], [5.41, 7.688, 19.292], [8.701, 6.69, 23.102], [5.198, 1.439, 23.099], [3.668, 5.068, 20.466], [5.198, 6.688, 23.103], [4.348, 3.638, 16.082], [6.913, 4.871, 20.475], [8.04, 8.383, 17.292], [1.677, 2.578, 19.01], [1.863, 4.026, 20.377], [1.697, 0.07, 24.57], [8.644, 0.847, 20.737], [10.454, 5.282, 22.622], [1.49, 6.485, 20.958], [10.45, 9.277, 24.202], [1.698, 6.689, 23.106], [10.446, 0.031, 22.617], [1.704, 1.316, 20.989], [5.306, 6.478, 20.99], [3.447, 0.026, 22.615], [10.45, 4.025, 24.203], [6.95, 2.552, 22.811], [1.697, 2.875, 24.627], [8.956, 0.634, 17.444], [8.594, 7.524, 19.01], [4.89, 7.934, 17.374], [8.737, 6.362, 20.905], [8.7, 8.126, 24.629], [10.429, 3.829, 18.714], [5.198, 0.067, 24.572], [6.714, 0.044, 20.435], [10.45, 7.808, 22.811], [3.408, 6.982, 15.446], [6.868, 3.521, 18.702], [8.697, 0.068, 24.576], [3.467, 0.276, 20.501], [8.7, 1.44, 23.101], [3.45, 9.275, 24.2], [0.127, 10.434, 20.504], [1.699, 8.129, 24.63], [5.194, 1.216, 21.075], [1.677, 3.018, 17.028], [6.951, 0.025, 22.616], [3.448, 7.801, 22.814], [4.85, 9.424, 20.059], [2.096, 8.775, 17.687], [6.546, 0.929, 18.652], [2.779, 2.266, 15.523], [10.449, 2.559, 22.808], [5.16, 2.443, 17.68], [6.905, 6.248, 18.904], [6.95, 7.802, 22.812], [8.696, 5.317, 24.573], [1.526, 7.625, 19.252], [0.173, 1.274, 19.034], [1.63, 0.546, 15.988], [5.199, 2.875, 24.626], [3.445, 5.274, 22.62], [10.382, 5.05, 20.468], [4.239, 4.319, 18.504], [6.947, 5.276, 22.618], [3.448, 2.552, 22.812], [5.197, 5.316, 24.576], [3.448, 4.024, 24.203], [8.701, 2.876, 24.629], [1.696, 1.441, 23.098], [3.502, 1.621, 18.947], [5.2, 8.126, 24.626], [6.949, 4.023, 24.201], [1.699, 5.318, 24.582], [4.193, 1.07, 16.437], [10.278, 7.532, 14.324], [2.052, 5.724, 17.539], [10.261, 8.758, 12.602], [7.701, 10.12, 16.184], [9.255, 5.813, 14.795], [9.117, 3.455, 16.471], [5.469, 0.738, 12.888], [8.716, 1.399, 14.839], [8.607, 2.358, 18.648], [10.325, 6.335, 18.805], [1.953, 9.331, 20.35], [3.827, 9.728, 14.157], [0.4, 5.0, 16.593], [1.316, 8.871, 14.631], [4.183, 5.783, 16.807], [3.079, 9.225, 16.022], [7.357, 5.755, 14.2], [8.286, 7.465, 13.253], [10.132, 8.768, 19.554], [0.285, 7.061, 16.143], [7.241, 8.681, 19.955], [6.354, 6.118, 15.608], [1.882, 1.718, 13.807], [8.688, 3.771, 20.549], [0.357, 0.356, 14.179], [6.843, 2.155, 16.375], [1.089, 6.472, 13.454]]}, "structure_after_r2SCAN": {"cell_angstrom": [10.5, 10.5, 30.0], "elements": "Si O Si Si Si O O O O Si O O Si O O O O O Si O O Si O O Si Si O Si O Si O O O O Si O O Si O Si O O O Si Si O Si Si Si O Si O O O Si O O O O O O O O Si O O O O O Si O O O Hf Hf Hf Hf Hf Hf O Hf O Hf O O O O O Hf Hf O O O O Hf O O O Hf O O O O O Hf O O O O Hf Hf Hf Hf O O O O O O O O Hf O Hf O O O Hf O O O O Hf O O O O Hf O Hf O O Hf O O Nb O O Pa O O O O Pa O O O Pa O Pa Pa Nb O O O O O O O Pa O O", "tags": "1111011000111011111000110010011000100100011110010011110001100100001101111212212111112121222112222111121212112122121122111121122111221122222212221111111111111111111111111111", "positions_angstrom": [[8.795, 8.708, 12.027], [10.138, 1.304, 12.208], [5.364, 9.834, 13.407], [2.283, 7.188, 9.684], [8.864, 7.868, 6.529], [7.633, 2.253, 12.048], [1.308, 5.977, 10.194], [5.533, 2.681, 6.866], [7.373, 4.471, 6.226], [2.384, 2.802, 9.082], [9.457, 9.51, 14.91], [9.457, 4.511, 10.467], [4.908, 4.885, 12.085], [10.433, 10.126, 8.757], [4.395, 10.04, 10.465], [8.766, 1.23, 9.951], [8.541, 8.106, 10.556], [3.188, 1.701, 9.907], [7.488, 7.511, 9.48], [9.747, 3.645, 5.578], [7.304, 3.575, 8.671], [9.928, 2.061, 5.958], [6.112, 5.766, 12.735], [7.681, 4.014, 14.248], [4.35, 5.27, 8.986], [6.373, 3.944, 7.377], [3.097, 7.989, 10.901], [0.784, 9.171, 7.745], [3.167, 4.187, 8.867], [1.908, 5.212, 13.255], [0.966, 4.385, 12.221], [6.188, 0.344, 5.848], [8.029, 0.079, 7.693], [1.421, 7.861, 8.431], [0.582, 4.566, 10.666], [2.064, 2.247, 7.619], [4.922, 0.519, 8.2], [6.033, 2.074, 11.944], [10.311, 8.581, 6.608], [8.949, 4.845, 6.359], [3.718, 6.763, 9.066], [5.257, 4.21, 20.752], [6.415, 9.57, 14.614], [8.45, 4.655, 9.2], [4.575, 0.908, 9.713], [1.906, 10.106, 7.062], [2.13, 1.106, 6.485], [8.689, 1.125, 11.56], [5.07, 1.144, 6.7], [5.334, 5.141, 7.718], [4.698, 8.525, 10.833], [5.354, 8.611, 12.329], [5.728, 1.805, 10.377], [7.512, 5.909, 9.585], [7.746, 10.481, 6.087], [3.649, 1.097, 5.902], [9.071, 6.394, 5.854], [4.981, 5.037, 10.475], [5.199, 3.34, 12.479], [9.815, 1.931, 7.587], [0.899, 1.515, 5.487], [1.853, 4.552, 14.755], [9.45, 4.824, 7.916], [9.256, 0.728, 8.526], [8.181, 7.773, 8.014], [7.981, 8.925, 5.648], [3.445, 5.27, 12.695], [8.068, 10.168, 12.024], [8.751, 1.072, 5.37], [8.157, 2.925, 15.341], [5.957, 7.995, 9.863], [1.062, 3.248, 9.867], [3.499, 7.087, 19.2], [6.964, 9.544, 24.073], [5.41, 7.952, 19.17], [8.714, 6.96, 22.974], [5.211, 1.708, 22.971], [3.706, 5.33, 20.339], [5.212, 6.958, 22.975], [4.416, 3.841, 15.975], [6.936, 5.144, 20.341], [8.047, 8.631, 17.187], [1.692, 2.842, 18.914], [1.9, 4.317, 20.257], [1.71, 0.339, 24.442], [8.659, 1.13, 20.595], [10.467, 5.552, 22.495], [1.462, 6.776, 20.837], [10.463, 9.547, 24.074], [1.712, 6.958, 22.978], [10.459, 0.301, 22.49], [1.724, 1.599, 20.848], [5.325, 6.751, 20.861], [3.46, 0.296, 22.487], [10.463, 4.295, 24.076], [6.964, 2.822, 22.684], [1.71, 3.145, 24.499], [8.925, 0.821, 17.408], [8.605, 7.793, 18.901], [4.878, 8.115, 17.234], [8.76, 6.633, 20.775], [8.714, 8.396, 24.501], [10.463, 4.093, 18.608], [5.212, 0.337, 24.444], [6.734, 0.303, 20.321], [10.464, 8.077, 22.684], [3.421, 7.188, 15.328], [6.912, 3.816, 18.545], [8.71, 0.338, 24.448], [3.49, 0.552, 20.373], [8.714, 1.709, 22.973], [3.463, 9.545, 24.072], [0.138, 10.709, 20.378], [1.712, 8.398, 24.502], [5.208, 1.459, 20.962], [1.716, 3.225, 16.934], [6.964, 0.295, 22.488], [3.462, 8.071, 22.686], [4.87, 9.763, 19.76], [2.145, 9.026, 17.581], [6.602, 1.283, 18.592], [2.836, 2.478, 15.437], [10.462, 2.829, 22.681], [5.216, 2.685, 17.6], [6.92, 6.528, 18.783], [6.963, 8.071, 22.684], [8.709, 5.587, 24.445], [1.539, 7.919, 19.137], [0.18, 1.55, 18.915], [1.699, 0.737, 15.816], [5.212, 3.145, 24.498], [3.459, 5.544, 22.492], [10.41, 5.336, 20.342], [4.337, 4.614, 18.372], [6.96, 5.545, 22.49], [3.462, 2.822, 22.684], [5.21, 5.586, 24.448], [3.461, 4.293, 24.075], [8.714, 3.146, 24.501], [1.71, 1.71, 22.97], [3.546, 1.942, 18.855], [5.213, 8.396, 24.498], [6.963, 4.293, 24.073], [1.712, 5.588, 24.454], [4.236, 1.278, 16.365], [10.377, 7.736, 14.264], [2.117, 5.871, 17.404], [10.332, 8.932, 12.492], [7.824, 10.351, 16.031], [9.348, 6.002, 14.8], [9.145, 3.656, 16.44], [5.579, 0.814, 12.819], [8.912, 1.597, 14.76], [8.632, 2.625, 18.56], [10.353, 6.601, 18.647], [1.962, 9.617, 20.23], [3.89, 9.908, 14.072], [0.428, 5.229, 16.533], [1.425, 9.08, 14.477], [4.249, 5.981, 16.645], [3.158, 9.414, 15.926], [7.458, 5.903, 14.114], [8.382, 7.6, 13.193], [10.14, 9.037, 19.451], [0.417, 7.313, 16.051], [7.242, 8.936, 19.856], [6.427, 6.216, 15.518], [1.981, 1.961, 13.684], [8.708, 4.039, 20.417], [0.513, 0.531, 13.989], [6.924, 2.298, 16.214], [1.157, 6.652, 13.36]]}, "run_times": ["melt and quench of 2 cells with the learned potential PET-MAD, 64 runs (172 atoms): 2,257 to 5,533 s each on 4 vCPUs (AMD EPYC, Intel Xeon).", "r²SCAN relaxation, 128 runs (172 atoms): 308 to 2,374 s each on 16 vCPUs (AMD EPYC, Intel Xeon).", "HSE06 single point, 4 runs (172 atoms): 555 to 691 s each on 16 vCPUs (AMD EPYC)."]}